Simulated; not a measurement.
{"material": "amorphous In₆₀Sn₄₀ oxide", "nominal_atomic_percent": {"In": 22.22, "O": 62.96, "Sn": 14.81}, "how_its_cells_were_made": "The learned potential PET-MAD-S 1.6 cooled 6 melts of about 99 atoms (starting temperature 3400 to 4000 K) at 76 to 250 K/ps, with its pressure corrected to DFT's, to 45% of their starting temperature, and then to 300 K in a few ps. VASP, in r²SCAN+rVV10 without spin, then relaxed each glass's atoms and volume at 0 K. Springs kept the hot anions from pairing. So fast a quench leaves more disorder than a real glass has, and the composition may really crystallise or unmix.", "cell": "Number 2 of 6. One cell's values scatter about the glass's.", "atoms_in_the_cell": {"In": 22, "O": 63, "Sn": 15}, "structure": {"method": "A learned potential's quench, last relaxed in r²SCAN+rVV10 by our DFT code.", "cubic_cell_side_angstrom": 10.927, "positions_angstrom": {"In": [[8.59, 1.58, 5.53], [9.89, 8.03, 7.0], [7.29, 9.71, 4.61], [4.9, 8.02, 7.23], [8.74, 4.21, 3.82], [1.93, 7.1, 6.53], [1.67, 0.83, 10.66], [5.39, 4.49, 2.63], [9.29, 2.36, 8.88], [2.5, 2.61, 2.97], [4.91, 2.46, 10.83], [8.69, 7.24, 1.74], [6.61, 0.95, 8.03], [10.91, 5.79, 9.41], [7.72, 4.57, 10.91], [5.18, 4.7, 8.11], [2.8, 10.42, 5.06], [7.53, 1.51, 2.06], [4.63, 10.43, 2.19], [10.61, 9.43, 4.31], [5.34, 1.63, 4.73], [10.59, 3.97, 1.12]], "O": [[1.46, 4.97, 6.61], [0.99, 10.73, 3.31], [9.18, 0.29, 3.92], [4.33, 3.52, 4.15], [8.09, 0.66, 9.41], [5.46, 2.57, 8.84], [9.45, 2.67, 2.46], [6.41, 5.22, 6.34], [1.54, 2.01, 7.46], [10.06, 9.67, 8.39], [1.76, 3.15, 4.8], [0.46, 9.87, 0.18], [3.95, 3.4, 7.02], [4.13, 6.12, 1.58], [7.83, 2.74, 7.23], [6.48, 3.25, 1.16], [1.46, 4.8, 2.15], [3.85, 6.1, 6.8], [8.67, 6.77, 8.14], [10.41, 8.12, 2.58], [6.82, 0.45, 5.98], [5.29, 8.69, 0.86], [10.76, 1.01, 9.64], [4.12, 9.17, 3.79], [2.09, 7.88, 2.25], [4.76, 0.09, 8.54], [10.1, 1.44, 7.01], [3.2, 8.76, 6.42], [9.12, 3.09, 10.79], [9.03, 9.22, 5.64], [7.52, 7.99, 3.37], [0.97, 4.14, 10.35], [1.53, 6.66, 10.79], [3.54, 8.26, 9.88], [3.96, 0.86, 6.13], [9.98, 5.49, 2.71], [6.41, 8.19, 5.86], [3.66, 0.91, 3.44], [3.06, 2.19, 9.95], [3.11, 10.31, 0.59], [7.28, 5.37, 2.92], [9.85, 3.24, 5.19], [9.08, 0.27, 1.17], [10.06, 4.25, 7.96], [8.67, 8.57, 10.8], [5.59, 0.55, 0.53], [8.74, 5.8, 5.44], [7.17, 2.6, 4.02], [9.49, 5.82, 0.11], [5.65, 6.83, 8.81], [6.86, 6.53, 0.25], [6.41, 9.22, 9.01], [7.19, 4.7, 8.96], [2.21, 10.81, 8.75], [0.38, 7.51, 5.09], [5.1, 6.17, 4.08], [0.55, 7.24, 8.07], [3.73, 3.45, 1.43], [0.92, 10.2, 5.97], [6.35, 0.13, 3.24], [4.15, 5.08, 10.11], [1.02, 1.97, 1.5], [2.47, 6.15, 4.29]], "Sn": [[3.76, 7.32, 3.24], [8.19, 4.81, 7.2], [3.19, 4.52, 5.56], [4.86, 9.95, 10.2], [6.94, 6.57, 4.76], [0.52, 0.12, 7.74], [0.43, 3.28, 6.43], [0.67, 6.57, 3.23], [1.93, 8.57, 0.31], [4.86, 6.91, 10.76], [9.5, 10.35, 10.26], [2.55, 4.89, 0.43], [10.5, 0.9, 2.46], [3.46, 1.61, 8.0], [7.5, 7.61, 9.49]]}}, "density": {"method": "The volume that VASP's r²SCAN+rVV10 gave after the learned potential's quench.", "known_error": "It was 4% from the measured density (root mean square) in 45 oxide glasses and dense films.", "g_per_cm3": 6.77}, "thermal_conductivity": {"method": "Calculated by the harmonic theory of Allen and Feldman, in r²SCAN+rVV10 without spin, by our plane-wave PAW DFT code. That relaxed the cell's atoms again at its volume, to 0.003 eV/Å, and found its force constants by perturbation theory, at 500 eV and Γ. They were interpolated to 4×4×4 wavevectors, with the long-ranged forces of the Born charges. A mode's diffusivity sums its couplings to the others by the heat flux, and we gave that sum's delta function a Gaussian's standard deviation of 1 meV, which is four spacings of the lower half of the modes. The modes have Bose–Einstein statistics, and the structure is frozen at every temperature. Anharmonicity, the long free paths of sound waves, any electrons' heat and a film's interfaces are left out.", "known_error": "It usually reads low, and it failed its check on films. For about 55 bulk oxide glasses at room temperature, it gave a median 0.8 of the measured value, and 0.65 to 1.1 for eight in ten. About a quarter of those were measured as diffusivities, which we multiplied by our own heat capacities. For 19 oxide and nitride films the median was 0.8 too, but that range was 0.5 to 1.6, and it predicted the changes between one laboratory's films no better than assuming none. In–Zn and In–Ga–Zn oxides read 0.45 to 0.75, and no oxide of Hf or Zr could be checked. Other temperatures are nearly unchecked, and the cold values can be much lower still, as Si₃N₄'s was at 100 K.", "at_300_k_w_per_m_k": 0.787, "along_x_y_and_z_at_300_k_w_per_m_k": [0.836, 0.782, 0.742], "by_temperature_w_per_m_k": {"100 K": 0.435, "150 K": 0.575, "200 K": 0.673, "250 K": 0.74, "300 K": 0.787, "400 K": 0.843, "500 K": 0.874, "600 K": 0.891}}, "dielectric_response": {"method": "Perturbation theory in r²SCAN+rVV10 by our DFT code, on a shifted 2×2×2 mesh, with the ions' part from the harmonic modes at Γ. One soft mode can dominate that part in a cell.", "known_error": "These weren't themselves checked against measurements. In 356 oxide cells both constants were a median 2% above those of a method in VASP, whose static constant erred by about 25% against measured oxides. That one was 1.6 to 1.8 times too high for five of nine films with much La or Zr, and only 0.4 to 0.6 of the four highest measured constants, those of Nb₂O₅, SrTa₂O₆, LaLuO₃ and a bismuth borate.", "electronic_dielectric_constant": 4.45, "static_dielectric_constant": 16.2, "mean_born_charges_e": {"In": 3.34, "O": -2.12, "Sn": 4.01}}, "notes_on_the_results": {"remarks": ["2 of the 6 melts showed Bragg peaks at first, and ended amorphous only when cooled again, faster."]}, "run_times": ["r²SCAN+rVV10 relaxation, perturbation theory with a field and Allen–Feldman sums in our DFT code (100 atoms): 543 s on 16 vCPUs (AMD EPYC)."]}